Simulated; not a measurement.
{"formula": "SbN2F5", "space_group": "Immm", "property": "effective masses", "method": {"name": "r²SCAN+rVV10 without spin–orbit coupling or phonons, as the bare bands' conductivity masses, averaged over each edge's carriers at 300 K", "program": "The DFT code and BoltzTraP2 26.3.1", "known_error": "We have no test on bands as narrow as its holes', whose masses depend strongly on the functional, and whose real carriers often hop as small polarons, while in our tests the electrons' masses of 12 semiconductors were 8% off HSE06's."}, "notes": ["A carrier's mass is the harmonic mean over directions.", "The distance to the next band is the least at one k-point, among the states within 0.1 eV of the edge.", "Values are capped at 50 mₑ. A heavier mass is only rough, and the interpolation's noise can make it far too light.", "Coordinates of k are in the reciprocal axes of the conventional cell.", "The remaining notes are on the crystal's structure and ground state.", "The gap of a halide in r²SCAN+rVV10 is typically 25 to 35% too narrow, by our tests."], "caution": "The crystal's structure or ground state is in some doubt; see the notes after the results.", "structure": {"cell": {"a": 4.052, "b": 7.412, "c": 8.667}, "sites": [["Sb", "2a", 0, 0, 0], ["N", "4h", 0, 0.0738, 0.5], ["F", "2b", 0, 0.5, 0.5], ["F", "8l", 0, 0.1759, 0.1521]], "relaxed_in": "r²SCAN+rVV10", "starting_structure": "a calculated one from the Alexandria database"}, "values": {"electron_mass_mₑ": 1.3, "electron_masses_by_direction_mₑ": {"along a": 0.81, "along c": 1.7, "along b": 2.3}, "electron_density_of_states_mass_mₑ": 1.4, "effective_density_of_conduction_states_at_300_K_per_cm3": 4.2e+19, "conduction_bottom_at": "Γ", "distance_to_the_next_conduction_band_eV": 3.48, "hole_mass_mₑ": 9.2, "hole_masses_by_direction_mₑ": {"along b": 3.4, "along c": 50, "along a": "over 50"}, "hole_density_of_states_mass_mₑ": 21, "effective_density_of_valence_states_at_300_K_per_cm3": 2.4e+21, "valence_top_at": "zone-boundary point k = (0, 0.5, 0.5)", "distance_to_the_next_valence_band_eV": 0.0}, "ground_state": {"method": "r²SCAN+rVV10", "program": "dft", "energy_above_hull_meV_per_atom": 21, "magnetic_order": "none"}, "notes_on_the_results": {"notes": ["Holes, whose edge lies at the zone-boundary point k = (0, 0.5, 0.5): 3.40 mₑ along b, 49.5 along c and 93 along a, with a harmonic mean of 9.23. Their density-of-states mass, with all bands and valleys, is 21.0 mₑ. At the edge's own wavevector, the next band lies 0.11 eV lower. Among the states within 0.1 eV of the edge, that vertical distance falls to zero.", "The remaining notes are on the crystal's structure and ground state.", "The crystal's relaxation began in space group C2/m with 8 atoms in the primitive cell, and ended within 0.03 Å of the higher symmetry of space group Immm.", "Learned potentials relaxed some other structures of this formula and put them higher, and DFT didn't calculate them, so one may still be lower."]}, "run_times": {"this_property": ["r²SCAN+rVV10 single point with band energies (8 atoms, 81 k-points, bands at 78 k-points): 10 s on 4 vCPUs (AMD EPYC).", "r²SCAN+rVV10 single point with band energies, 4 runs (8 atoms, 81 k-points): from 4 s (bands at 220 k-points) to 8 s (bands at 320 k-points) on 16 vCPUs (AMD EPYC), summing to 26 s.", "BoltzTraP2, band interpolation and Boltzmann transport (8 atoms, 3 bands, 550 irreducible k-points): 7 s on 4 vCPUs (AMD EPYC).", "Together these used 8.1 vCPU-minutes."]}}